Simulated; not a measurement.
{"material": "amorphous SiO₂/largely crystalline HfO₂ with an oxide layer of 50% Dy and 50% Nb", "family": "dipole layers between amorphous silica and largely crystalline hafnia", "design": {"dopant": "Dy", "codopant": "Nb", "share": 50}, "added_cations_1e14_per_cm2": {"Dy": 3.63, "Nb": 3.63}, "method": "Learned potentials made this structure. NEP89 quenched the two films, and PET-MAD relaxed them, and then, with every mass set to 25 u, melted the middle of the stack at 5000 K, held it at 3200 K for 4.5 ps, cooled it to 1400 K in 9 ps and then to 100 K, and relaxed it. r²SCAN in our DFT code at 500 eV (PAW, Γ point, dipole correction) then relaxed it for up to 12 steps, towards 0.12 eV/Å. Atoms tagged 0 stayed where the potentials put them, and those tagged 2 moved as one body. The undoped stacks' and crystalline oxides' values were calculated beforehand in our DFT code, with the same PAW files. A threshold shift is the vacuum step of a blank, which is the same stack with a layer of HfO₂, less this stack's. The learned potential is poor for open 4f shells, so it melted Y in place of Dy, and only the DFT relaxation tells the two apart. There Dy is trivalent, with its 4f electrons held in the core, so their levels are left out of the gap.", "check_against_measurements": "This method missed its check: for six elements, differences between mean shifts were 0.32 V off, where 0.25 was allowed and predicting no change gives 0.44. That supports a large change's direction, and not its size. The other quantities are unchecked. Measured with Dy alone, in other stacks: about −0.25 V from a 1 nm cap, of which an unknown share reached the interface (Van Elshocht et al., Journal of Vacuum Science and Technology B 27, 209, 2009). No measured shift was compared for Nb.", "limits": "There is no silicon channel, gate metal or fixed charge, and the layer was put at the interface by hand. The potentials have no explicit long-range electrostatics. PET-MAD's energies favour large dipoles more than r²SCAN's do, so it probably exaggerates differences between layers. The slab's free faces can set its gap. The melt's height is fixed by an assumed volume for each oxide, which the added thickness mostly repeats.", "note": "This is one small glass. Its step scatters from glass to glass by 0.6 to 1.2 V, depending on the layer, so only the mean of many is a prediction. A state's shares are as our DFT code divides it among the atoms, and another division would give other shares.", "caution": "Some of these results are doubtful; see the notes after them.", "zero_of_the_shifts": "The blank only adds HfO₂ to HfO₂, which should shift nothing, yet its vacuum step lies 0.26 ± 0.05 V from that of the stack with no layer, for an unknown cause. So the zero of these shifts is unsure by about that much, and those from the blank were mostly more negative than the measured ones.", "threshold_shift_of_all_cells_V": {"mean": -0.308, "standard_error": 0.074, "cells": 126, "mean_from_the_stack_with_no_layer": -0.041}, "r2SCAN": {"vacuum_step_hafnia_less_silica_eV": -1.488, "slab_gap_eV": 3.517, "highest_filled_state_shares": {"O": 0.95, "Si": 0.01, "Hf": 0.01, "Nb": 0.01, "Dy": 0.01}, "lowest_empty_state_shares": {"O": 0.46, "Si": 0.0, "Hf": 0.53, "Nb": 0.0, "Dy": 0.0}, "threshold_shift_V": -0.138, "largest_force_left_eV_per_angstrom": 0.042, "dopants": {"Dy": {"effective_coordination_number": 5.82, "oxygen_bond_angstrom": 2.31, "share_of_its_oxygens_on_Si": 0.43, "share_of_its_oxygens_on_Hf": 0.48}, "Nb": {"effective_coordination_number": 4.17, "oxygen_bond_angstrom": 1.904, "share_of_its_oxygens_on_Si": 0.4, "share_of_its_oxygens_on_Hf": 0.45}}, "Si_O_Si_bridges": 38, "oxygens_on_one_Si": 20, "O_O_bonds": 0}, "structure_from_the_learned_potentials": {"cell_angstrom": [10.5, 10.5, 30.0], "elements": "O Si O O O O O O O O O O O Si Si Si O O Si Si O O O O Si Si O Si Si O Si O Si O O O O Si O Si Si O O O Si O O O O O Si O O O O O O O Si O Si O Si O O Si Si Si Si O O O O Hf O O O Hf O O O Hf O O Hf O O Hf Hf O O Hf O O O O Hf O O O O Hf Hf O Hf O Hf Hf O Hf O O O Hf O O Hf O O Hf O O O Hf Hf O Hf O O O O Hf Hf O O Hf O O O O O Hf O O O O O O Nb O Nb Nb O Dy O Nb Dy O O O O O Dy O O Dy O O", "tags": "100110001110111100110010000011100110110001111101011010011110000111001100121121222111221122211111122121222221211212221121221121112212211221112221111111111111111111111111", "positions_angstrom": [[8.424, 8.615, 13.071], [8.002, 7.991, 6.344], [7.133, 3.147, 7.715], [7.933, 6.518, 9.741], [1.942, 6.287, 10.99], [8.863, 3.274, 5.808], [6.727, 7.056, 5.958], [1.797, 2.548, 8.794], [10.294, 10.432, 12.27], [6.902, 6.419, 13.04], [4.88, 4.569, 13.083], [3.029, 1.208, 6.88], [7.7, 0.277, 11.939], [6.396, 0.968, 11.257], [0.515, 1.421, 12.149], [4.269, 4.088, 18.957], [7.755, 9.486, 5.683], [6.931, 1.698, 5.459], [5.569, 5.853, 12.366], [3.427, 8.357, 12.434], [6.109, 5.636, 8.091], [7.339, 0.576, 7.819], [0.633, 4.343, 9.884], [2.779, 5.827, 8.696], [5.842, 5.8, 6.504], [6.678, 1.872, 8.586], [9.803, 2.257, 8.263], [6.895, 0.259, 6.26], [4.741, 9.144, 9.821], [1.669, 5.346, 13.482], [1.268, 6.489, 12.439], [10.271, 7.116, 8.476], [10.006, 3.238, 6.945], [3.851, 9.49, 13.554], [10.152, 6.486, 12.334], [5.298, 10.439, 6.262], [5.686, 5.566, 10.766], [6.192, 7.424, 17.218], [10.113, 4.796, 7.391], [2.876, 5.554, 7.096], [8.895, 7.682, 9.134], [6.991, 2.015, 10.148], [0.139, 2.533, 13.226], [5.695, 10.245, 10.489], [8.903, 9.632, 11.853], [2.201, 1.515, 12.044], [8.03, 8.326, 7.929], [3.094, 3.959, 10.875], [1.516, 6.285, 6.511], [4.573, 7.198, 12.724], [3.27, 9.502, 15.12], [4.183, 9.732, 8.428], [5.237, 1.769, 12.123], [0.881, 2.665, 6.296], [4.234, 6.1, 6.373], [9.062, 8.808, 10.397], [1.919, 7.945, 12.785], [3.575, 8.857, 10.911], [2.134, 5.035, 10.026], [3.01, 3.944, 6.903], [10.464, 6.344, 7.052], [6.355, 4.455, 5.688], [4.367, 0.51, 7.466], [7.134, 6.337, 17.944], [10.46, 1.861, 10.686], [6.326, 6.378, 9.516], [2.219, 2.569, 7.215], [7.271, 3.165, 6.103], [0.346, 2.776, 9.461], [5.585, 7.815, 9.503], [9.401, 7.14, 6.046], [5.075, 1.674, 8.368], [7.213, 7.117, 20.851], [9.158, 10.125, 24.113], [3.992, 2.01, 20.926], [0.288, 7.588, 20.832], [5.658, 8.662, 22.72], [9.346, 3.133, 19.577], [2.158, 0.885, 22.534], [2.159, 3.41, 22.722], [7.408, 0.919, 24.489], [8.356, 5.249, 16.626], [7.627, 1.306, 16.16], [8.443, 3.491, 17.784], [7.407, 7.543, 23.01], [3.906, 6.17, 24.481], [5.254, 6.819, 16.007], [2.066, 1.663, 20.13], [2.158, 10.127, 24.115], [3.909, 8.977, 24.541], [9.156, 0.879, 22.53], [5.733, 8.537, 20.381], [7.055, 10.061, 20.64], [4.956, 5.2, 19.925], [2.539, 9.023, 18.228], [5.465, 2.976, 18.827], [5.796, 1.258, 20.241], [3.908, 0.919, 24.485], [2.158, 8.66, 22.723], [8.958, 1.024, 19.311], [5.659, 6.136, 22.528], [1.571, 4.77, 18.268], [3.908, 2.294, 23.014], [9.158, 3.405, 22.725], [5.658, 4.879, 24.11], [7.405, 3.729, 24.54], [3.906, 7.546, 23.012], [9.457, 10.129, 20.562], [7.407, 8.977, 24.537], [4.216, 10.114, 17.891], [3.749, 4.706, 17.562], [0.409, 3.726, 24.54], [1.028, 10.189, 20.25], [5.659, 10.128, 24.113], [9.16, 8.656, 22.722], [0.405, 6.167, 24.49], [9.296, 6.621, 19.664], [3.882, 7.76, 20.904], [9.161, 6.129, 22.529], [2.09, 8.271, 20.045], [2.152, 6.134, 22.531], [3.908, 3.729, 24.54], [1.353, 4.859, 16.322], [0.718, 3.942, 14.575], [0.407, 7.54, 23.015], [4.899, 2.388, 16.085], [6.509, 4.89, 20.979], [10.312, 7.68, 14.919], [0.408, 8.976, 24.541], [7.407, 6.17, 24.481], [5.353, 8.23, 18.414], [2.158, 4.878, 24.113], [7.407, 2.292, 23.015], [2.795, 3.672, 19.563], [4.468, 10.142, 19.97], [0.408, 2.291, 23.014], [5.658, 3.411, 22.719], [8.998, 8.715, 19.242], [7.018, 8.696, 16.562], [0.041, 4.806, 19.595], [5.66, 0.885, 22.533], [9.158, 4.877, 24.114], [0.406, 0.917, 24.485], [0.328, 2.296, 20.934], [6.603, 4.246, 16.102], [6.107, 0.676, 18.22], [2.37, 0.262, 15.643], [9.488, 4.969, 14.813], [3.59, 2.834, 12.367], [0.504, 2.28, 15.828], [9.091, 6.895, 13.905], [1.18, 1.088, 16.964], [7.238, 2.701, 20.891], [8.224, 10.2, 17.526], [7.808, 6.768, 15.316], [6.477, 2.467, 16.951], [0.995, 7.849, 16.82], [2.853, 1.126, 18.228], [2.559, 8.125, 15.456], [8.208, 4.896, 20.056], [9.742, 6.429, 17.691], [1.781, 6.71, 18.737], [4.485, 4.545, 15.439], [2.979, 3.152, 14.057], [4.67, 9.66, 15.951], [6.178, 8.122, 14.477], [0.743, 2.444, 18.455], [10.497, 10.14, 17.08]]}, "structure_after_r2SCAN": {"cell_angstrom": [10.5, 10.5, 30.0], "elements": "O Si O O O O O O O O O O O Si Si Si O O Si Si O O O O Si Si O Si Si O Si O Si O O O O Si O Si Si O O O Si O O O O O Si O O O O O O O Si O Si O Si O O Si Si Si Si O O O O Hf O O O Hf O O O Hf O O Hf O O Hf Hf O O Hf O O O O Hf O O O O Hf Hf O Hf O Hf Hf O Hf O O O Hf O O Hf O O Hf O O O Hf Hf O Hf O O O O Hf Hf O O Hf O O O O O Hf O O O O O O Nb O Nb Nb O Dy O Nb Dy O O O O O Dy O O Dy O O", "tags": "100110001110111100110010000011100110110001111101011010011110000111001100121121222111221122211111122121222221211212221121221121112212211221112221111111111111111111111111", "positions_angstrom": [[8.461, 8.519, 13.035], [8.002, 7.991, 6.344], [7.133, 3.147, 7.715], [7.946, 6.507, 9.739], [2.028, 6.224, 10.973], [8.863, 3.274, 5.808], [6.727, 7.056, 5.958], [1.797, 2.548, 8.794], [10.342, 10.343, 12.247], [6.89, 6.335, 12.916], [4.934, 4.421, 12.98], [3.029, 1.208, 6.88], [7.735, 0.217, 11.944], [6.44, 0.904, 11.246], [0.576, 1.316, 12.079], [4.43, 3.826, 18.792], [7.755, 9.486, 5.683], [6.931, 1.698, 5.459], [5.557, 5.737, 12.268], [3.434, 8.229, 12.332], [6.109, 5.636, 8.091], [7.339, 0.576, 7.819], [0.639, 4.312, 9.912], [2.779, 5.827, 8.696], [5.842, 5.8, 6.504], [6.678, 1.872, 8.586], [9.803, 2.257, 8.263], [6.895, 0.259, 6.26], [4.757, 9.113, 9.794], [1.768, 5.272, 13.429], [1.319, 6.408, 12.402], [10.271, 7.116, 8.476], [10.006, 3.238, 6.945], [3.952, 9.334, 13.438], [10.209, 6.345, 12.257], [5.298, 10.439, 6.262], [5.686, 5.468, 10.676], [6.364, 7.18, 17.06], [10.113, 4.796, 7.391], [2.876, 5.554, 7.096], [8.895, 7.682, 9.134], [7.01, 1.971, 10.147], [0.21, 2.443, 13.137], [5.728, 10.183, 10.486], [8.936, 9.576, 11.848], [2.254, 1.4, 11.949], [8.03, 8.326, 7.929], [3.124, 3.871, 10.814], [1.516, 6.285, 6.511], [4.527, 7.029, 12.608], [3.403, 9.278, 14.999], [4.183, 9.732, 8.428], [5.279, 1.679, 12.12], [0.881, 2.665, 6.296], [4.234, 6.1, 6.373], [9.079, 8.791, 10.382], [1.913, 7.894, 12.723], [3.565, 8.793, 10.836], [2.164, 4.972, 10.004], [3.01, 3.944, 6.903], [10.464, 6.344, 7.052], [6.355, 4.455, 5.688], [4.367, 0.51, 7.466], [7.308, 6.102, 17.793], [10.486, 1.766, 10.637], [6.346, 6.357, 9.502], [2.219, 2.569, 7.215], [7.271, 3.165, 6.103], [0.344, 2.752, 9.463], [5.608, 7.791, 9.491], [9.401, 7.14, 6.046], [5.075, 1.674, 8.368], [7.382, 6.861, 20.663], [9.326, 9.87, 23.92], [4.172, 1.756, 20.743], [0.443, 7.342, 20.66], [5.826, 8.406, 22.526], [9.492, 2.883, 19.401], [2.326, 0.629, 22.34], [2.327, 3.154, 22.528], [7.577, 0.663, 24.296], [8.515, 4.992, 16.465], [7.76, 1.049, 15.934], [8.614, 3.214, 17.595], [7.575, 7.288, 22.816], [4.075, 5.914, 24.287], [5.404, 6.582, 15.866], [2.231, 1.418, 19.967], [2.327, 9.871, 23.921], [4.077, 8.722, 24.347], [9.324, 0.624, 22.337], [5.904, 8.285, 20.198], [7.239, 9.807, 20.462], [5.126, 4.926, 19.768], [2.71, 8.796, 18.093], [5.61, 2.71, 18.626], [5.978, 1.007, 20.051], [4.077, 0.664, 24.291], [2.327, 8.404, 22.529], [9.11, 0.771, 19.125], [5.827, 5.88, 22.335], [1.74, 4.568, 18.148], [4.076, 2.039, 22.82], [9.326, 3.149, 22.531], [5.826, 4.623, 23.916], [7.573, 3.474, 24.346], [4.075, 7.29, 22.818], [9.598, 9.877, 20.374], [7.575, 8.722, 24.343], [4.364, 9.88, 17.727], [3.915, 4.482, 17.418], [0.578, 3.471, 24.346], [1.181, 9.942, 20.077], [5.827, 9.872, 23.92], [9.328, 8.401, 22.528], [0.574, 5.912, 24.296], [9.451, 6.371, 19.479], [4.054, 7.517, 20.719], [9.33, 5.873, 22.335], [2.248, 8.037, 19.902], [2.321, 5.878, 22.337], [4.077, 3.473, 24.346], [1.507, 4.635, 16.22], [0.878, 3.8, 14.47], [0.576, 7.284, 22.821], [5.05, 2.162, 15.875], [6.687, 4.645, 20.8], [10.368, 7.565, 14.842], [0.577, 8.72, 24.348], [7.576, 5.915, 24.288], [5.515, 7.982, 18.241], [2.326, 4.622, 23.919], [7.575, 2.036, 22.822], [2.959, 3.427, 19.408], [4.663, 9.899, 19.788], [0.577, 2.036, 22.82], [5.826, 3.156, 22.526], [9.172, 8.466, 19.043], [7.182, 8.453, 16.397], [0.194, 4.558, 19.439], [5.829, 0.63, 22.339], [9.326, 4.621, 23.92], [0.574, 0.661, 24.292], [0.482, 2.049, 20.755], [6.754, 4.011, 15.949], [6.291, 0.428, 18.031], [2.573, 0.048, 15.565], [9.637, 4.808, 14.704], [3.634, 2.723, 12.279], [0.694, 2.062, 15.676], [9.158, 6.776, 13.82], [1.329, 0.879, 16.829], [7.412, 2.455, 20.7], [8.395, 9.977, 17.328], [7.88, 6.49, 15.17], [6.625, 2.211, 16.744], [1.114, 7.677, 16.708], [3.023, 0.902, 18.089], [2.684, 7.904, 15.324], [8.358, 4.645, 19.841], [9.908, 6.168, 17.521], [1.919, 6.501, 18.59], [4.647, 4.36, 15.312], [3.03, 3.029, 13.976], [4.83, 9.379, 15.796], [6.248, 7.984, 14.349], [0.901, 2.197, 18.31], [10.658, 9.911, 16.915]]}, "notes_on_the_results": {"known_limit": "Where our DFT code holds a lanthanide's 4f shell in the core, it uses pslibrary's PAW files with an added f projector. That projector was set by agreement with VASP, so a repeat in VASP isn't wholly independent. "}, "run_times": ["melt and quench of 2 cells with the learned potential PET-MAD, 64 runs (168 atoms): 1,987 to 5,715 s each on 4 vCPUs (AMD EPYC, Intel Xeon).", "r²SCAN relaxation in our DFT code, 127 runs (168 atoms): 121 to 622 s each on 16 vCPUs (AMD EPYC, Intel Xeon).", "HSE06 single point in our DFT code, 4 runs (168 atoms): 424 to 1,151 s each on 16 vCPUs (AMD EPYC, Intel Xeon)."]}